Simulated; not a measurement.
{"material": "amorphous Al₂Mg₂O₅ on Si", "family": "amorphous insulators on silicon, germanium and other cubic channels", "design": {"channel": "Si", "host": "Al", "guest": "Mg", "share": 0.5, "nitrogen": 0}, "what": "one cell of amorphous Al₂Mg₂O₅", "formula": "Al28Mg28O70", "method": "Quenched from the melt with the learned potential PET-MAD, which also gave the vibrations, and relaxed with its cell in r²SCAN (our DFT code). The gap with vibrations is from one snapshot, so its difference from the gap at rest is noisy. A gap is at Γ. It passes over one filled level for every 20 anions, and up to as many empty ones that are spread over fewer than ten atoms. The optical permittivity is from r²SCAN in VASP.", "check_against_measurements": {"summary": "This method failed its check, against internal photoemission from one group on 12 channels and photoemission from seven groups on silicon. Between channels, a change in the insulator's conduction edge over the channel's valence edge was 0.68 eV off (root mean square), where 0.5 was allowed and predicting no change gives 0.70. A change of insulator was 0.69 eV off for electrons, against 0.64, and 0.87 for holes, against 0.92. Without silica, both were about twice as far off as predicting no change. Against internal photoemission, the conduction edges of insulators other than silica lay 0.5 eV too low on silicon, on average, and 0.5 eV too high on germanium. Barriers for holes were 0.7 eV too high on average, and Al₂O₃'s and HfO₂'s on silicon 0.9 to 2.3 eV too high. Nine of the alloy channels weren't compared, SiGe among them. The channel's gap, which the barrier for electrons subtracts, is unchecked, as are the density, the permittivity and the bonds.", "properties": {}}, "caveats": ["By our own rule, a cell is partly crystallised if its cations' strongest Bragg peak is over half a perfect crystal's. Glassy ones have 0.15 to 0.4 of it, and some lie between.", "The hybrid's gaps of these glasses can miss those of real films by about 2 eV either way. Silica's is 9.9 eV against a measured 8.9 (Afanas'ev and Stesmans, 2000)."], "quench_ps": 14.1, "partly_crystallised": false, "density_g_cm3": 2.693, "optical_permittivity_zz": 2.596, "gap_ev": {"r2scan": 4.004, "hse06": 5.072, "dielectric_dependent_pbe0": 7.139, "dielectric_dependent_pbe0_with_vibrations": 6.797}, "cations": {"Al": {"anions_around": 4.0, "median_bond_angstrom": 1.769}, "Mg": {"anions_around": 4.429, "median_bond_angstrom": 2.006}}, "largest_force_left_ev_angstrom": 0.056, "structure_from_learned_potential": {"lattice_angstrom": [[11.584, 0.0, 0.0], [0.0, 11.584, 0.0], [0.0, 0.0, 11.584]], "sites_fractional": [["Al", 0.108, 0.8273, 0.4106], ["Mg", 0.741, 0.2358, 0.2793], ["O", 0.8322, 0.1651, 0.5751], ["O", 0.7773, 0.5876, 0.8577], ["Mg", 0.5717, 0.4588, 0.6298], ["Al", 0.3331, 0.427, 0.5012], ["O", 0.5761, 0.5402, 0.3398], ["Al", 0.708, 0.8975, 0.9218], ["Mg", 0.6074, 0.6419, 0.7817], ["O", 0.4411, 0.6119, 0.8659], ["O", 0.8338, 0.7455, 0.6845], ["O", 0.1011, 0.9201, 0.0287], ["Mg", 0.959, 0.8038, 0.0307], ["O", 0.3618, 0.0987, 0.5706], ["Al", 0.5954, 0.1372, 0.0561], ["O", 0.4042, 0.3743, 0.6313], ["Al", 0.8891, 0.2921, 0.6384], ["O", 0.9656, 0.2077, 0.7336], ["Al", 0.252, 0.9456, 0.9741], ["Mg", 0.0257, 0.9591, 0.8649], ["O", 0.4655, 0.4698, 0.084], ["O", 0.7866, 0.9119, 0.2597], ["Mg", 0.7385, 0.6209, 0.0324], ["O", 0.5983, 0.3207, 0.2455], ["O", 0.0968, 0.2949, 0.3195], ["O", 0.9696, 0.7558, 0.189], ["O", 0.3662, 0.3506, 0.8853], ["Mg", 0.2885, 0.076, 0.7485], ["Al", 0.6781, 0.0197, 0.2676], ["Mg", 0.4913, 0.739, 0.9708], ["O", 0.9339, 0.5539, 0.0546], ["Mg", 0.6552, 0.7933, 0.5654], ["O", 0.5825, 0.7003, 0.1024], ["O", 0.3516, 0.5729, 0.4736], ["O", 0.7033, 0.4616, 0.0622], ["Al", 0.0936, 0.2963, 0.4762], ["Al", 0.7542, 0.4351, 0.8092], ["O", 0.3674, 0.847, 0.9461], ["O", 0.6206, 0.3645, 0.4988], ["Al", 0.3937, 0.0395, 0.2114], ["O", 0.9862, 0.9476, 0.6848], ["O", 0.5693, 0.2761, 0.9992], ["Al", 0.8985, 0.6705, 0.8087], ["Mg", 0.8497, 0.155, 0.8527], ["Al", 0.9251, 0.8595, 0.2916], ["O", 0.0028, 0.5115, 0.2886], ["O", 0.2195, 0.2282, 0.7413], ["Al", 0.3, 0.642, 0.3441], ["O", 0.2271, 0.4821, 0.7523], ["Al", 0.3054, 0.3489, 0.7496], ["O", 0.7936, 0.405, 0.6657], ["Mg", 0.7056, 0.7883, 0.177], ["O", 0.7815, 0.6378, 0.2217], ["O", 0.2342, 0.5404, 0.9907], ["O", 0.2237, 0.6957, 0.764], ["O", 0.5284, 0.9746, 0.2631], ["Mg", 0.3653, 0.2273, 0.003], ["O", 0.6457, 0.7519, 0.3934], ["Al", 0.4752, 0.002, 0.6065], ["O", 0.9235, 0.2888, 0.1454], ["Al", 0.2092, 0.2265, 0.2366], ["O", 0.0656, 0.3346, 0.9714], ["O", 0.9915, 0.1174, 0.941], ["O", 0.9553, 0.8061, 0.4297], ["Al", 0.8433, 0.9004, 0.7004], ["Al", 0.9631, 0.363, 0.2748], ["O", 0.185, 0.4151, 0.4981], ["Mg", 0.5108, 0.8539, 0.37], ["Al", 0.1237, 0.5869, 0.7077], ["O", 0.6066, 0.4612, 0.7912], ["O", 0.3141, 0.5511, 0.2266], ["Mg", 0.8532, 0.3949, 0.0323], ["O", 0.4193, 0.7288, 0.3231], ["O", 0.1084, 0.153, 0.5099], ["O", 0.9692, 0.362, 0.5306], ["O", 0.1919, 0.9348, 0.8064], ["O", 0.2767, 0.3157, 0.1332], ["O", 0.0109, 0.5644, 0.8065], ["O", 0.4123, 0.3385, 0.4074], ["O", 0.5064, 0.8763, 0.5319], ["O", 0.0692, 0.931, 0.291], ["O", 0.2926, 0.114, 0.3062], ["Mg", 0.467, 0.9843, 0.8999], ["Al", 0.7106, 0.6198, 0.3546], ["O", 0.6164, 0.0157, 0.965], ["Mg", 0.0866, 0.2397, 0.8363], ["Mg", 0.0688, 0.5014, 0.9594], ["Mg", 0.0877, 0.5496, 0.4377], ["O", 0.0608, 0.643, 0.5839], ["O", 0.7046, 0.1205, 0.158], ["O", 0.7033, 0.1034, 0.3873], ["Mg", 0.9885, 0.0926, 0.6042], ["Mg", 0.1202, 0.8451, 0.6706], ["O", 0.969, 0.791, 0.8666], ["O", 0.8326, 0.3514, 0.3435], ["O", 0.4243, 0.9599, 0.7417], ["O", 0.5826, 0.1112, 0.5988], ["O", 0.7501, 0.9365, 0.5857], ["Mg", 0.903, 0.6899, 0.5398], ["O", 0.4541, 0.1256, 0.1085], ["Mg", 0.4761, 0.2336, 0.5408], ["Mg", 0.237, 0.058, 0.468], ["Al", 0.1374, 0.984, 0.1656], ["Al", 0.9318, 0.6089, 0.197], ["O", 0.2851, 0.9567, 0.1388], ["O", 0.583, 0.6349, 0.6128], ["Mg", 0.5008, 0.4378, 0.9131], ["O", 0.8052, 0.9763, 0.8296], ["Al", 0.7163, 0.0796, 0.5362], ["O", 0.8061, 0.5823, 0.4617], ["Al", 0.5894, 0.3802, 0.1091], ["Al", 0.2939, 0.5818, 0.8557], ["Mg", 0.3311, 0.8249, 0.7822], ["Al", 0.0224, 0.2145, 0.0549], ["O", 0.1167, 0.136, 0.1481], ["O", 0.1813, 0.8997, 0.5183], ["O", 0.8099, 0.3191, 0.888], ["O", 0.6095, 0.7985, 0.8583], ["O", 0.1633, 0.6938, 0.3688], ["Al", 0.3096, 0.4632, 0.1049], ["O", 0.3197, 0.0785, 0.9255], ["Mg", 0.4999, 0.6507, 0.4661], ["O", 0.7838, 0.8119, 0.0256], ["Mg", 0.4837, 0.6093, 0.2033], ["Al", 0.5496, 0.3907, 0.3677], ["Mg", 0.7937, 0.4192, 0.4893]]}, "structure_after_r2scan": {"lattice_angstrom": [[11.841, 0.109, -0.034], [0.109, 11.099, 0.192], [-0.034, 0.192, 11.998]], "sites_fractional": [["Al", 0.1002, 0.8229, 0.4086], ["Mg", 0.71, 0.235, 0.3035], ["O", 0.8255, 0.166, 0.5653], ["O", 0.8097, 0.5659, 0.8754], ["Mg", 0.6799, 0.4922, 0.5816], ["Al", 0.3328, 0.4211, 0.5002], ["O", 0.567, 0.5701, 0.3582], ["Al", 0.704, 0.8927, 0.9222], ["Mg", 0.5659, 0.6365, 0.77], ["O", 0.4169, 0.6545, 0.8402], ["O", 0.849, 0.7309, 0.6949], ["O", 0.1055, 0.9083, 0.0367], ["Mg", 0.9602, 0.773, 0.0333], ["O", 0.3604, 0.0842, 0.5669], ["Al", 0.5937, 0.1337, 0.0647], ["O", 0.3889, 0.3546, 0.6244], ["Al", 0.8787, 0.2988, 0.621], ["O", 0.9546, 0.2134, 0.7209], ["Al", 0.2516, 0.9392, 0.0026], ["Mg", 0.0411, 0.9449, 0.8668], ["O", 0.4692, 0.4767, 0.0549], ["O", 0.7826, 0.9102, 0.2588], ["Mg", 0.7091, 0.6437, 0.9877], ["O", 0.5936, 0.3504, 0.2436], ["O", 0.0991, 0.2882, 0.3101], ["O", 0.9597, 0.758, 0.1937], ["O", 0.3768, 0.3176, 0.8673], ["Mg", 0.279, 0.071, 0.7628], ["Al", 0.6665, 0.0087, 0.2803], ["Mg", 0.4848, 0.7329, 0.976], ["O", 0.9581, 0.5659, 0.0658], ["Mg", 0.6537, 0.7973, 0.5701], ["O", 0.5764, 0.7216, 0.1099], ["O", 0.3424, 0.5745, 0.473], ["O", 0.71, 0.4907, 0.0712], ["Al", 0.0879, 0.2899, 0.462], ["Al", 0.7566, 0.4326, 0.8147], ["O", 0.3663, 0.8521, 0.9618], ["O", 0.6715, 0.3737, 0.4596], ["Al", 0.3913, 0.0405, 0.2064], ["O", 0.9842, 0.9412, 0.6878], ["O", 0.5973, 0.2812, 0.0129], ["Al", 0.9146, 0.6567, 0.8162], ["Mg", 0.8532, 0.1511, 0.8487], ["Al", 0.9189, 0.8599, 0.2936], ["O", 0.9766, 0.4991, 0.3021], ["O", 0.2098, 0.2229, 0.7298], ["Al", 0.2979, 0.6492, 0.3452], ["O", 0.2353, 0.4778, 0.7509], ["Al", 0.3049, 0.3366, 0.7416], ["O", 0.7938, 0.4118, 0.6745], ["Mg", 0.7181, 0.7852, 0.166], ["O", 0.7795, 0.64, 0.2507], ["O", 0.2455, 0.5445, 0.9851], ["O", 0.2095, 0.6985, 0.7556], ["O", 0.5171, 0.9788, 0.2696], ["Mg", 0.2906, 0.2432, 0.9882], ["O", 0.6399, 0.784, 0.4062], ["Al", 0.471, 0.9977, 0.6298], ["O", 0.9601, 0.316, 0.1058], ["Al", 0.2116, 0.2294, 0.2305], ["O", 0.1247, 0.3127, 0.9532], ["O", 0.9976, 0.1144, 0.9282], ["O", 0.9521, 0.7989, 0.4282], ["Al", 0.8465, 0.8918, 0.7102], ["Al", 0.9725, 0.3457, 0.2471], ["O", 0.1879, 0.402, 0.48], ["Mg", 0.4968, 0.8806, 0.3986], ["Al", 0.1239, 0.5785, 0.7059], ["O", 0.6126, 0.4708, 0.8081], ["O", 0.3351, 0.5753, 0.2207], ["Mg", 0.8494, 0.423, 0.021], ["O", 0.4044, 0.7556, 0.3471], ["O", 0.1001, 0.1428, 0.5052], ["O", 0.9642, 0.3645, 0.5134], ["O", 0.1907, 0.9299, 0.7923], ["O", 0.276, 0.3334, 0.137], ["O", 0.0267, 0.5474, 0.8123], ["O", 0.4338, 0.3455, 0.4182], ["O", 0.4955, 0.8638, 0.5605], ["O", 0.0608, 0.9323, 0.2917], ["O", 0.2977, 0.119, 0.3018], ["Mg", 0.4495, 0.0126, 0.9297], ["Al", 0.7001, 0.6462, 0.372], ["O", 0.6137, 0.0101, 0.9713], ["Mg", 0.0786, 0.2393, 0.8154], ["Mg", 0.0848, 0.4898, 0.9693], ["Mg", 0.0866, 0.543, 0.4369], ["O", 0.0582, 0.6224, 0.5812], ["O", 0.6837, 0.1215, 0.1787], ["O", 0.6799, 0.0869, 0.4016], ["Mg", 0.9812, 0.0896, 0.6012], ["Mg", 0.1279, 0.8458, 0.6657], ["O", 0.9738, 0.782, 0.8755], ["O", 0.8525, 0.3007, 0.3098], ["O", 0.4262, 0.9728, 0.7674], ["O", 0.5781, 0.1074, 0.6077], ["O", 0.7515, 0.9306, 0.599], ["Mg", 0.9047, 0.685, 0.5482], ["O", 0.4458, 0.111, 0.0856], ["Mg", 0.4643, 0.2235, 0.5431], ["Mg", 0.235, 0.0524, 0.4699], ["Al", 0.1321, 0.9763, 0.1698], ["Al", 0.92, 0.6073, 0.2039], ["O", 0.2798, 0.9488, 0.1537], ["O", 0.59, 0.6368, 0.6104], ["Mg", 0.5138, 0.3856, 0.9069], ["O", 0.7957, 0.9712, 0.8276], ["Al", 0.7094, 0.0768, 0.5448], ["O", 0.7896, 0.5851, 0.4782], ["Al", 0.5973, 0.4024, 0.1064], ["Al", 0.2869, 0.5854, 0.8468], ["Mg", 0.3302, 0.8231, 0.8014], ["Al", 0.0413, 0.2115, 0.0331], ["O", 0.1254, 0.1361, 0.1397], ["O", 0.1757, 0.8898, 0.5116], ["O", 0.8169, 0.3151, 0.8956], ["O", 0.6223, 0.7645, 0.8758], ["O", 0.1567, 0.6863, 0.3614], ["Al", 0.328, 0.4817, 0.104], ["O", 0.2838, 0.0782, 0.9357], ["Mg", 0.4785, 0.6676, 0.4902], ["O", 0.7872, 0.8038, 0.0211], ["Mg", 0.4856, 0.6595, 0.2289], ["Al", 0.5578, 0.4105, 0.3694], ["Mg", 0.836, 0.426, 0.4139]]}, "run_times": ["r²SCAN and HSE06 on the channel's crystal in our DFT code (8 atoms): 26 s on 16 vCPUs (Intel Xeon).", "melt, quench and vibrations of the glass with PET-MAD, 6 runs (126 atoms): 1,269 to 2,663 s each on 4 vCPUs (AMD EPYC, Intel Xeon).", "r²SCAN relaxation of the glass in our DFT code, 6 runs (126 atoms): 90 to 244 s each on 16 vCPUs (AMD EPYC, Intel Xeon).", "levels of the glass in our DFT code, once with HSE06 and twice with dielectric-dependent PBE0, 6 runs (126 atoms): 185 to 324 s each on 16 vCPUs (AMD EPYC).", "melt and quench of the insulator on the channel with PET-MAD, 10 runs (248 atoms): 1,133 to 1,748 s each on 16 vCPUs (AMD EPYC).", "r²SCAN relaxation of the stack in our DFT code, 10 runs (248 atoms): 90 to 216 s each on 16 vCPUs (AMD EPYC, Intel Xeon)."]}